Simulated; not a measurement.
{"formula": "Ca2N", "space_group": "R-3m", "property": "optical response and colour of a metal", "method": {"name": "r²SCAN+rVV10", "program": "dft", "known_error": "In our tests on 21 metals, its reflectance near 633 nm missed the measured one by 4 percentage points in the median, but by 19 to 28 in copper, TiN and AuAl₂, and in an earlier test by 38 in VN."}, "notes": ["The spectrum is that of independent particles, without local fields or spin–orbit coupling. The free electrons' damping isn't calculated, but taken as 0.1 eV. The transitions between bands are smeared by 0.1 eV, and their lifetimes, which would smooth peaks and dips, are left out.", "A reflectance is a flat surface's at normal incidence, and the colour is that of its mirror reflection in daylight. They and ε are means over polarisations. The film is free-standing and has that mean ε, and the sunlight is AM1.5G. The sphere is far smaller than the wavelength, and a value for a range is a mean over photon energy.", "Local fields would change ε most for light polarised perpendicular to its layers.", "The lowest plasmon is taken as the first energy at which ε₁ rises through zero with an ε₂ under 2, or under 5 if that zero is sharp. The strongest peak of energy loss can lie far higher."], "values": {"unscreened_plasma_energy_of_free_electrons_eV": 2.82, "least_unscreened_plasma_energy_over_polarisations_eV": 0.9, "polarisation_of_plasmon_and_onset": "across c", "lowest_plasmon_eV": 1.45, "interband_onset_eV": 1.93, "width_of_clear_window_above_plasmon_eV": 0.48, "reflectance_percent": {"450 nm": 20, "550 nm": 21, "633 nm": 17, "650 nm": 16}, "permittivity_at_633_nm": {"ε1": 6.1, "ε2": 1.4}, "interband_ε2": {"0.5 eV": 0.0, "0.75 eV": 0.0, "1 eV": 0.0, "1.25 eV": 0.0, "1.5 eV": 0.02, "2 eV": 1.7, "3 eV": 6.1, "5 eV": 2.8}, "colour_CIELAB": {"L*": 52, "a*": -2, "b*": -1, "C*": 2}, "sunlight_absorbed_by_an_opaque_piece_percent": 67, "daylight_through_a_10_nm_film_percent": 68, "width_of_hyperbolic_range_eV": 1.01, "absorption_of_a_small_sphere_in_water_um2_per_um3": {"400 to 700 nm": 9.4, "700 to 1350 nm": 18}, "mean_interband_ε2_from_800_to_2500_nm": 0.0}, "measured": ["Measured: plasma energy 2.78 eV (Drude-Lorentz fit to reflectivity)."], "structure": {"cell": {"a": 3.58, "c": 19.205}, "sites": [["Ca", "6c", 0, 0, 0.2685], ["N", "3a", 0, 0, 0]], "relaxed_in": "r²SCAN+rVV10", "starting_structure": "a measured one from the Crystallography Open Database"}, "ground_state": {"method": "r²SCAN+rVV10", "program": "dft", "energy_above_hull_meV_per_atom": 0, "magnetic_order": "none"}, "notes_on_the_results": {"notes": ["The free electrons' plasma energy is 2.82 eV (3.4 across c and 0.9 along c). The plasmon is given for light polarised across c, where the crystal conducts best. With the transitions between bands, the lowest plasmon lies at 1.45 eV, where that polarisation's ε₁ rises through zero and ε₂, with the free electrons' part, is 0.38. By axis, the lowest plasmons are: 1.45 eV across c and 0.34 eV along c.", "Up to 8 eV, the mean ε₂ of the transitions between bands has local peaks of 6.2 at 3.1 eV, 4.9 at 4.7 eV and 3.0 at 7.0 eV. For light polarised across c, the ε₂ of the transitions between bands first reaches 1 at 1.93 eV. It stays under 1 from the plasmon up to 1.93 eV, which is a clear window of 0.48 eV.", "At 633 nm, by axis, ε is 3.6 + 1.3i across c and 11 + 1.8i along c. Depending on the polarisation, it reflects 11% across c and 30% along c, a contrast of 18 points by the unrounded values.", "Between 0.5 and 5 eV, a small sphere of it in water absorbs with its most prominent peak at 1.16 eV, where its cross-section for each volume is 112 μm² per μm³ and ε is −3.5 + 0.73i for the polarisation that absorbs most. The sphere's plasmon needs ε₁ near −3.5 and a small ε₂.", "From 0.39 eV to 1.40 eV the crystal is hyperbolic: ε₁ is negative for one polarisation and positive for another, and in both larger in size than ε₂. The loss matters least at 0.87 eV, where ε is −10 + 1.7i across c and 5.7 + 0.12i along c. Its lower end is set by the positive ε₁, where ε is 1.2 + 1.4i along c. Its upper end is set by the negative ε₁, where ε is −0.40 + 0.41i across c."]}, "run_times": {"this_property": ["r²SCAN+rVV10 single point with independent-particle optics (3 atoms, 864 k-points, 31 empty bands): 3.9 min on 4 vCPUs (AMD EPYC)."]}}